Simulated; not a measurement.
{"material": "Eu on β-Ga₂O₃(-201)", "family": "contacts to zinc oxide and gallium oxide", "design": {"semiconductor": "beta-Ga2O3", "face": "(-201)", "contact": "Eu"}, "name": "Eu on β-Ga₂O₃(-201)", "semiconductor": "beta-Ga2O3", "semiconductor_face": "(-201)", "contact": "Eu", "contact_structure": "bcc", "contact_space_group": "Im-3m", "spin": "collinear, started from parallel moments", "terminating_element": null, "segregated_element": null, "method": "Periodic cells of alternating semiconductor and contact, each with two interfaces and its own orientation of the contact, which takes the strain. The learned potential PET-MAD chose each cell's endings and arrangement. The DFT code then relaxed all but the semiconductor's middle in r²SCAN (PAW, 480 eV). A barrier joins r²SCAN's Fermi level to the bulk's HSE06 band edges through the electrostatic potential in that middle. It and the interface energy are means of the cell's two interfaces. The interface energy is against the bulk semiconductor and the strained contact, whose strain energy is r²SCAN's, at the chemical potentials given, which are in the middle of any range that is left free, and against the pure element for any added atoms. What any stress in that crystal adds to their difference is taken out. The comparison with measurements doesn't test that strain energy. The interface energy with no reservoir has each cell at the potentials that favour it least, of those that the two crystals allow. A relaxation has settled once its forces are under 0.12 eV/Å and the next step promises under 0.03 eV, or once they are under 0.35 eV/Å and two steps have gained under 0.03 eV.", "check_against_measurements": {"summary": "This method failed its comparison with measurements on such contacts. Against published electron barriers of 28 contacts on ZnO and β-Ga₂O₃, it was 0.57 eV off (root mean square), and 0.28 eV too low on average. The difference between two contacts was 0.75 eV off, which is worse than the 0.25 eV of predicting none, as it makes barriers vary with the metal far more than measured ones do. Compounds and interface energies are unchecked. That comparison came before the search was made to favour stoichiometric faces, and a rerun of most of its cases was still worse than predicting none. The calculated gaps of ZnO and β-Ga₂O₃ are only 2.50 and 4.19 eV, against a measured 3.35 (as quoted in Allen's thesis, University of Canterbury, 2008) and 4.88 (as quoted by Mock et al., Physical Review B 96, 245205, 2017), so hole barriers are probably too low. So these values are this method's, and aren't known to be a real contact's.", "properties": {}}, "notes": ["every interface is clean and at 0 K; the search lets the outer 3 to 4 Å of each crystal mix, which for a reactive metal can take up most or all of the contact, as that may be only 11 Å thick", "the search is short and can miss the lowest arrangement, and the barriers have no image lowering or band bending", "the k-mesh is shifted to leave out the zone's centre, so states at a band's very edge aren't sampled; a negative barrier means that the Fermi level lies in the band, and its size is rough", "the learned potential was given Sr in place of Eu", "in choosing the cells, any more or less O than a stoichiometric face has was priced at whichever end of the semiconductor's range of chemical potentials favours it least"], "caution": "Some of these results are doubtful; see the notes after them.", "electron_barrier_eV": -0.19, "hole_barrier_eV": 4.38, "hse06_band_gap_eV": 4.19, "interface_energy_J_per_m2": -6.05, "interface_energy_with_no_reservoir_J_per_m2": -3.35, "values_are": "means over the cells", "cells_without_a_result": 0, "barrier_standard_error_eV": null, "barrier_standard_error_is": null, "chemical_potentials_against_the_elements_eV": {"Ga": -2.61, "O": -1.74, "Eu": 0.0}, "cells": [{"contact_face": "(110)", "contact_strains_percent": [2.2, -6.0], "area_angstrom2": 67.2, "formula": "Eu25Ga48O85", "electron_barrier_eV": -0.19, "hole_barrier_eV": 4.38, "interface_energy_J_per_m2": -6.05, "rough_electron_barriers_at_the_semiconductors_upper_and_lower_faces_from_the_field_in_its_middle_eV": null, "depth_of_the_deepest_atom_whose_bonding_differs_from_the_bulks_angstrom": 4.7, "k_mesh": [4, 4, 1], "largest_force_eV_per_angstrom": 0.063, "relaxation_settled": true, "thickest_mixed_layer_angstrom": 4.5, "contact_atoms": 25, "contact_atoms_over_3.6_angstrom_from_the_semiconductors": 3, "structure_from_the_learned_potential": {"lattice_angstrom": [[-1.519, 7.369, 0.0], [-9.115, 0.0, 0.0], [-4.168, -0.922, 35.807]], "species": ["O", "O", "O", "O", "Eu", "Eu", "Eu", "Eu", "O", "O", "O", "O", "O", "O", "O", "Eu", "Ga", "Ga", "Ga", "Ga", "Ga", "Ga", "O", "O", "O", "O", "O", "O", "O", "O", "O", "Ga", "Ga", "Ga", "Ga", "Ga", "Ga", "O", "O", "O", "O", "O", "O", "O", "O", "O", "Ga", "Ga", "Ga", "Ga", "Ga", "Ga", "O", "O", "O", "O", "O", "O", "O", "O", "O", "Ga", "Ga", "Ga", "Ga", "Ga", "Ga", "O", "O", "O", "O", "O", "O", "O", "O", "O", "Ga", "Ga", "Ga", "Ga", "Ga", "Ga", "O", "O", "O", "O", "O", "O", "O", "O", "O", "Ga", "Ga", "Ga", "Ga", "Ga", "Ga", "O", "O", "O", "O", "O", "O", "O", "O", "O", "Ga", "Ga", "Ga", "Ga", "Ga", "Ga", "O", "O", "O", "O", "O", "O", "O", "O", "O", "Ga", "Ga", "Ga", "Ga", "Ga", "Ga", "O", "O", "O", "O", "O", "O", "Eu", "O", "Eu", "Eu", "Eu", "Eu", "O", "O", "O", "O", "Eu", "Eu", "Eu", "Eu", "Eu", "Eu", "Eu", "Eu", "Eu", "Eu", "Eu", "Eu", "Eu", "Eu", "Eu"], "cartesian_positions_angstrom": [[-0.571, 2.394, -14.792], [-8.869, 7.016, -13.459], [-4.384, 0.84, -12.812], [-6.89, 4.823, -12.542], [-7.702, 6.795, -11.425], [-3.159, 1.076, -10.659], [-6.231, 3.623, -10.615], [-2.113, 4.757, -10.499], [-5.206, 1.7, -9.192], [-9.305, 6.185, -9.589], [-3.248, 6.766, -9.665], [-6.054, 6.38, -9.442], [-1.792, 2.608, -9.284], [-7.935, 2.895, -9.225], [-4.255, 4.163, -9.296], [-9.139, 0.827, -8.969], [-4.431, 5.86, -8.634], [-5.183, 0.17, -8.184], [-9.108, 5.706, -7.898], [-1.608, 2.948, -7.519], [-4.542, 2.981, -7.836], [-7.558, 2.994, -7.482], [-7.59, 6.392, -6.949], [-9.154, 3.998, -6.989], [-4.527, 1.26, -6.729], [-6.021, 3.858, -7.022], [-1.363, 6.209, -6.651], [-3.09, 3.783, -6.877], [-4.548, 6.198, -6.755], [-7.587, 1.298, -6.701], [-1.442, 1.275, -6.714], [-6.088, 0.61, -5.545], [-2.991, 0.588, -5.655], [-9.104, 0.581, -5.623], [-6.016, 5.214, -5.645], [-3.085, 5.234, -5.631], [-9.222, 5.21, -5.303], [-6.105, 6.969, -4.67], [-3.025, 6.985, -4.653], [-9.076, 6.999, -4.593], [-7.586, 4.551, -4.713], [-4.571, 4.592, -4.583], [-1.629, 4.59, -4.513], [-6.079, 2.111, -4.425], [-3.037, 2.069, -4.435], [-9.112, 2.133, -4.469], [-7.596, 2.919, -3.778], [-4.557, 2.919, -3.778], [-1.519, 2.919, -3.778], [-6.076, 6.838, -2.711], [-3.038, 6.838, -2.711], [-9.115, 6.838, -2.711], [-6.076, 0.329, -2.136], [-3.038, 0.329, -2.136], [-9.115, 0.329, -2.136], [-6.076, 5.181, -1.928], [-3.038, 5.181, -1.928], [-9.115, 5.181, -1.928], [-7.596, 2.778, -1.917], [-4.557, 2.778, -1.917], [-1.519, 2.778, -1.917], [-7.596, 4.521, -0.912], [-4.557, 4.521, -0.912], [-1.519, 4.521, -0.912], [-6.076, 1.811, -0.887], [-3.038, 1.811, -0.887], [-9.115, 1.811, -0.887], [-6.076, 3.554, 0.118], [-3.038, 3.554, 0.118], [-9.115, 3.554, 0.118], [-7.596, 1.152, 0.129], [-4.557, 1.152, 0.129], [-1.519, 1.152, 0.129], [-7.596, 6.003, 0.337], [-4.557, 6.003, 0.337], [-1.519, 6.003, 0.337], [-9.115, 6.863, 0.912], [-6.076, 6.863, 0.912], [-3.038, 6.863, 0.912], [-6.076, 3.413, 1.979], [-3.038, 3.413, 1.979], [-9.115, 3.413, 1.979], [-7.596, 4.273, 2.554], [-4.557, 4.273, 2.554], [-1.519, 4.273, 2.554], [-6.076, 1.755, 2.762], [-3.038, 1.755, 2.762], [-9.115, 1.755, 2.762], [-9.115, 6.722, 2.774], [-6.076, 6.722, 2.774], [-3.038, 6.722, 2.774], [-7.596, 1.096, 3.778], [-4.557, 1.096, 3.778], [-1.519, 1.096, 3.778], [-7.596, 5.754, 3.804], [-4.557, 5.754, 3.804], [-1.519, 5.754, 3.804], [-6.07, 0.124, 4.874], [-3.059, 0.141, 4.827], [-9.076, 0.147, 4.802], [-9.102, 5.095, 4.857], [-6.082, 5.12, 4.897], [-3.046, 5.118, 4.856], [-7.575, 2.515, 5.148], [-4.595, 2.539, 5.123], [-1.541, 2.526, 5.063], [-9.127, 3.403, 5.519], [-6.085, 3.472, 5.692], [-3.057, 3.433, 5.548], [-10.504, 7.358, 6.613], [-3.071, 0.034, 6.65], [-6.011, 0.071, 6.706], [-1.456, 0.684, 7.227], [-1.453, 5.647, 7.25], [-4.52, 0.888, 7.446], [-7.536, 0.809, 7.48], [-9.197, 3.179, 7.436], [-2.982, 3.289, 7.438], [-6.108, 3.431, 7.605], [-4.529, 5.842, 7.615], [-7.634, 5.904, 7.804], [-2.966, 4.979, 8.293], [-9.201, 4.83, 8.325], [-1.425, 2.045, 8.424], [-7.567, 2.482, 8.632], [-4.492, 2.508, 8.626], [-5.987, 5.261, 8.717], [-9.038, 1.547, 9.552], [-7.983, 4.107, 9.641], [-4.431, 4.266, 9.588], [-2.842, 1.948, 9.625], [-1.541, 5.02, 9.658], [-6.007, 1.906, 9.797], [-8.633, 7.151, 9.91], [-6.235, 6.218, 10.376], [-4.157, 0.949, 11.395], [-6.424, 4.003, 11.423], [-1.126, 2.711, 11.35], [-3.188, 5.81, 11.297], [-1.971, 0.585, 12.361], [-2.247, 4.292, 12.877], [-7.345, 4.531, 13.603], [-5.112, 1.588, 13.578], [-1.318, 0.431, 14.558], [-9.583, 4.872, 14.38], [-6.993, 2.409, 14.776], [-6.502, 6.614, 14.624], [-3.674, 3.3, 14.505], [-3.535, 5.703, 17.879], [-1.048, 2.812, 17.981], [-9.315, 7.202, 17.884], [-6.899, 4.342, 18.404], [-4.423, 1.369, 18.667], [-3.784, 3.65, 21.702], [-1.234, 0.505, 21.43], [-9.514, 5.016, 21.877], [-7.026, 1.68, 21.633], [-6.05, 6.583, 21.777]]}, "structure_relaxed_in_r2scan": {"lattice_angstrom": [[-1.519, 7.369, 0.0], [-9.115, 0.0, 0.0], [-4.228, -1.046, 34.639]], "species": ["O", "O", "O", "O", "Eu", "Eu", "Eu", "Eu", "O", "O", "O", "O", "O", "O", "O", "Eu", "Ga", "Ga", "Ga", "Ga", "Ga", "Ga", "O", "O", "O", "O", "O", "O", "O", "O", "O", "Ga", "Ga", "Ga", "Ga", "Ga", "Ga", "O", "O", "O", "O", "O", "O", "O", "O", "O", "Ga", "Ga", "Ga", "Ga", "Ga", "Ga", "O", "O", "O", "O", "O", "O", "O", "O", "O", "Ga", "Ga", "Ga", "Ga", "Ga", "Ga", "O", "O", "O", "O", "O", "O", "O", "O", "O", "Ga", "Ga", "Ga", "Ga", "Ga", "Ga", "O", "O", "O", "O", "O", "O", "O", "O", "O", "Ga", "Ga", "Ga", "Ga", "Ga", "Ga", "O", "O", "O", "O", "O", "O", "O", "O", "O", "Ga", "Ga", "Ga", "Ga", "Ga", "Ga", "O", "O", "O", "O", "O", "O", "O", "O", "O", "Ga", "Ga", "Ga", "Ga", "Ga", "Ga", "O", "O", "O", "O", "O", "O", "Eu", "O", "Eu", "Eu", "Eu", "Eu", "O", "O", "O", "O", "Eu", "Eu", "Eu", "Eu", "Eu", "Eu", "Eu", "Eu", "Eu", "Eu", "Eu", "Eu", "Eu", "Eu", "Eu"], "cartesian_positions_angstrom": [[-0.397, 2.129, -14.551], [-8.428, 6.783, -14.099], [-4.185, 0.633, -12.797], [-6.84, 4.772, -12.403], [-7.769, 6.632, -11.345], [-3.159, 1.154, -10.666], [-6.058, 3.766, -10.431], [-2.142, 4.838, -10.306], [-4.786, 2.054, -9.228], [-9.467, 6.153, -9.71], [-3.179, 7.04, -9.586], [-5.988, 6.673, -9.508], [-1.676, 2.692, -9.304], [-7.686, 2.798, -9.197], [-4.221, 4.499, -9.107], [-9.038, 1.199, -10.093], [-4.42, 6.215, -8.539], [-5.506, 0.53, -8.452], [-9.014, 6.67, -7.978], [-1.5, 2.886, -7.492], [-4.476, 3.162, -7.727], [-7.598, 2.965, -7.403], [-7.656, 6.174, -6.531], [-9.139, 3.844, -6.914], [-4.626, 1.225, -6.752], [-6.041, 3.848, -6.968], [-1.292, 6.282, -6.692], [-2.985, 3.765, -6.82], [-4.528, 6.22, -6.666], [-7.611, 1.319, -6.53], [-1.513, 1.256, -6.619], [-6.084, 0.558, -5.522], [-3.051, 0.6, -5.675], [-9.136, 0.563, -5.598], [-6.097, 5.238, -5.627], [-3.055, 5.217, -5.579], [-9.124, 5.223, -5.522], [-6.053, 6.996, -4.591], [-3.023, 6.95, -4.6], [-9.115, 6.998, -4.528], [-7.582, 4.557, -4.555], [-4.582, 4.576, -4.586], [-1.538, 4.588, -4.55], [-6.068, 2.066, -4.351], [-3.046, 2.057, -4.382], [-9.123, 2.067, -4.348], [-7.596, 2.919, -3.778], [-4.557, 2.919, -3.778], [-1.519, 2.919, -3.778], [-6.076, 6.838, -2.711], [-3.038, 6.838, -2.711], [-9.115, 6.838, -2.711], [-6.076, 0.329, -2.136], [-3.038, 0.329, -2.136], [-9.115, 0.329, -2.136], [-6.076, 5.181, -1.928], [-3.038, 5.181, -1.928], [-9.115, 5.181, -1.928], [-7.596, 2.778, -1.917], [-4.557, 2.778, -1.917], [-1.519, 2.778, -1.917], [-7.596, 4.521, -0.912], [-4.557, 4.521, -0.912], [-1.519, 4.521, -0.912], [-6.076, 1.811, -0.887], [-3.038, 1.811, -0.887], [-9.115, 1.811, -0.887], [-6.076, 3.554, 0.118], [-3.038, 3.554, 0.118], [-9.115, 3.554, 0.118], [-7.596, 1.152, 0.129], [-4.557, 1.152, 0.129], [-1.519, 1.152, 0.129], [-7.596, 6.003, 0.337], [-4.557, 6.003, 0.337], [-1.519, 6.003, 0.337], [-9.115, 6.863, 0.912], [-6.076, 6.863, 0.912], [-3.038, 6.863, 0.912], [-6.076, 3.413, 1.979], [-3.038, 3.413, 1.979], [-9.115, 3.413, 1.979], [-7.596, 4.273, 2.554], [-4.557, 4.273, 2.554], [-1.519, 4.273, 2.554], [-6.076, 1.755, 2.762], [-3.038, 1.755, 2.762], [-9.115, 1.755, 2.762], [-9.115, 6.722, 2.774], [-6.076, 6.722, 2.774], [-3.038, 6.722, 2.774], [-7.596, 1.096, 3.778], [-4.557, 1.096, 3.778], [-1.519, 1.096, 3.778], [-7.596, 5.754, 3.804], [-4.557, 5.754, 3.804], [-1.519, 5.754, 3.804], [-6.072, 0.143, 4.852], [-3.055, 0.141, 4.824], [-9.093, 0.157, 4.796], [-9.106, 5.086, 4.807], [-6.08, 5.104, 4.842], [-3.048, 5.094, 4.813], [-7.582, 2.551, 5.091], [-4.58, 2.567, 5.075], [-1.544, 2.553, 5.028], [-9.133, 3.416, 5.544], [-6.08, 3.468, 5.682], [-3.05, 3.437, 5.596], [-10.562, 7.419, 6.642], [-3.089, 0.072, 6.68], [-6.038, 0.146, 6.721], [-1.498, 0.784, 7.247], [-1.513, 5.697, 7.207], [-4.533, 0.964, 7.415], [-7.578, 0.885, 7.43], [-9.222, 3.263, 7.421], [-2.985, 3.327, 7.478], [-6.09, 3.428, 7.551], [-4.584, 5.867, 7.606], [-7.656, 5.945, 7.691], [-3.006, 5.051, 8.315], [-9.2, 4.932, 8.301], [-1.469, 2.158, 8.47], [-7.562, 2.495, 8.598], [-4.505, 2.524, 8.689], [-6.096, 5.253, 8.694], [-9.057, 1.656, 9.527], [-7.816, 4.177, 9.479], [-4.466, 4.301, 9.581], [-2.873, 1.945, 9.704], [-1.531, 5.045, 9.617], [-6.021, 1.898, 9.762], [-8.731, 7.198, 10.187], [-6.38, 6.24, 10.334], [-4.124, 0.748, 11.432], [-6.44, 4.024, 11.415], [-1.028, 2.138, 11.576], [-3.032, 5.343, 11.476], [-1.991, 0.152, 12.316], [-2.019, 3.843, 12.903], [-7.19, 4.177, 13.638], [-4.835, 1.195, 13.702], [-1.325, 0.055, 14.545], [-9.398, 4.604, 14.252], [-6.97, 1.897, 14.324], [-6.31, 6.254, 14.476], [-3.649, 3.105, 14.43], [-3.379, 5.464, 18.092], [-0.87, 2.542, 17.474], [-9.237, 6.835, 17.287], [-6.788, 4.061, 17.722], [-4.32, 1.146, 17.82], [-3.793, 3.186, 20.888], [-1.132, 0.532, 20.806], [-9.564, 4.848, 20.843], [-6.903, 1.301, 20.63], [-5.806, 6.26, 20.77]]}}], "notes_on_the_results": {"why_null": "Values of barrier_standard_error_eV, barrier_standard_error_is and rough_electron_barriers_at_the_semiconductors_upper_and_lower_faces_from_the_field_in_its_middle_eV that aren't known to be sound are left out.", "notes": ["in cell 1 one or more of the contact's atoms have at least four O neighbours, as in their oxide, which the mixed layer's thickness can miss; the barrier is that of this reacted interface", "in cell 1 the two interfaces together hold much more O than the semiconductor's formula gives, as the search could add and remove atoms; a real contact with less O to draw on could have another barrier", "a thin film of so reactive a metal may not keep the strain whose energy is taken out of the interface energy, and that strain energy is worth about 0.04 J/m², or under 1% of the interface energy", "at electron barriers under 0.31 eV the Fermi level is inside r²SCAN's own conduction band, whose electrons may hold the barrier up", "in its cell the two crystals have mixed, so the interface isn't abrupt: the barrier there is that of the mixed layer found, and not of the contact's own crystal and face, and the interface energy includes the heat of that reaction, as far as this thin cell and short search let it go", "the search could add or remove atoms at the chemical potentials given, as if from a reservoir, and the interface energy includes what that gained; had the two crystals been their only source, with pure elements left over, the same cells would give −3.35 J/m², or less if those elements reacted in turn", "the learned potential has this contact's own cell up to 8% from r²SCAN's, so its choice of cells is less sure", "the valence edge is the highest level on the k-mesh, without spin–orbit coupling, so the gap and the hole barrier may be a little over this method's converged values", "the learned potential has no spin; in r²SCAN the moments were started parallel, and some may have turned over; no other start was tried, though another order may lie lower, and the real crystal may be antiferromagnetic or nonmagnetic"]}, "run_times": ["structure search with the learned potential PET-MAD (158 atoms): 833 s on 16 vCPUs (AMD EPYC).", "r²SCAN relaxation (158 atoms): 1,635 s on 16 vCPUs (Intel Xeon).", "r²SCAN single point (158 atoms): 2,515 s on 60 vCPUs (Intel Xeon).", "r²SCAN relaxation of the bulk contact, strained and unstrained, in the DFT code (1 atoms): 44 s on 4 vCPUs (AMD EPYC)."]}